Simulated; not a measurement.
{"formula": "Ge4Sb2Te7", "space_group": "R-3m", "property": "spin–orbit splittings at the band edges", "method": {"name": "r²SCAN with spin–orbit coupling", "program": "dft", "known_error": "In our tests on 11 semiconductors with no atom heavier than tellurium, r²SCAN's split-off energies were typically 5% under the measured ones (in Carrier and Wei, arXiv:cond-mat/0403409), while its gaps are usually too narrow, and its spin splittings have had only one test against measurement (Sakano et al., arXiv:1205.3005)."}, "notes": ["The bands, and so the gap, were made self-consistent with spin–orbit coupling, with no atom moved.", "The crystal has an inversion, which with time reversal keeps every level twofold, so no band's spins are split.", "The remaining notes are on the crystal's structure and ground state.", "The ground state's two gaps alone don't show whether spin–orbit coupling has inverted the bands.", "Without spin–orbit coupling, a narrow gap in r²SCAN+rVV10 of a compound of Sb, Te, Hg or Tl can be too wide as well as too narrow.", "With spin–orbit coupling a gap in r²SCAN+rVV10 is usually too narrow, unless the bands are inverted, so it needn't be nearer the real one than the gap without."], "caution": "Some of these results are doubtful; see the notes after them.", "structure": {"cell": {"a": 4.23, "c": 72.338}, "sites": [["Ge", "6c", 0, 0, 0.0708], ["Ge", "6c", 0, 0, 0.3098], ["Sb", "6c", 0, 0, 0.4553], ["Te", "3a", 0, 0, 0], ["Te", "6c", 0, 0, 0.1456], ["Te", "6c", 0, 0, 0.2394], ["Te", "6c", 0, 0, 0.3804]], "relaxed_in": "r²SCAN+rVV10", "starting_structure": "a calculated one, made by putting other elements into a structure from the Materials Project or the Crystallography Open Database and relaxing it with the learned potential PET-OMat"}, "values": {"r²SCAN_gap_without_the_coupling_eV": 0.27, "r²SCAN_gap_with_the_coupling_eV": 0.07, "valence_top_at": "Γ", "conduction_bottom_at": "Γ", "valence_spin_splitting_meV": 0, "valence_spin_splitting_coefficient_α_eV_Å": 0, "conduction_spin_splitting_meV": 0, "conduction_spin_splitting_coefficient_α_eV_Å": 0}, "ground_state": {"method": "r²SCAN+rVV10", "program": "dft", "energy_above_hull_meV_per_atom": 27, "magnetic_order": "none"}, "notes_on_the_results": {"notes": ["In so narrow a gap the coupling may have inverted the bands, which this calculation doesn't check.", "Without the coupling, neither edge is a threefold level that lies clear of the other bands, so no split-off energy is given."]}, "run_times": {"this_property": ["r²SCAN single point, 2 runs (13 atoms): 7 s (49 k-points) and 11 s (121 k-points) on 4 vCPUs (AMD EPYC).", "r²SCAN single point with band energies (13 atoms, 64 k-points, bands at 58 k-points): 9 s on 16 vCPUs (AMD EPYC).", "r²SCAN single point with band energies, 2 runs (13 atoms, 64 k-points): 22 s (bands at 3 k-points) and 49 s (bands at 37 k-points) on 4 vCPUs (Intel Xeon).", "r²SCAN+SOC single point with band energies (13 atoms, 49 k-points, with a search for the band edges over many further k-points): 24 s on 16 vCPUs (AMD EPYC).", "Together these used 15 vCPU-minutes."]}}